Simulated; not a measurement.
{"formula": "WIr2Pt", "space_group": "Ama2", "property": "orbital make-up of the electronic states", "method": {"name": "r²SCAN, with Löwdin's projections of the states", "program": "our DFT code", "known_error": "In our tests on 61 crystals, our DFT code and VASP agreed within 0.05 eV on a centre and 1 point on a share nine times in ten, but another choice of orbitals often changes a share by 10 to 60% of itself, and typically moves a centre by 0.1 eV, or by 0.3 for an early metal's d and 0.7 for a metal's p."}, "notes": ["Our DFT code projects the states on free atoms' orbitals, made orthogonal by Löwdin's method, and our own script averages over energy, so counts and shares are approximate.", "A shell's centre is the mean energy of the middle 80% of its filled states, over all its element's atoms, and its marks are the means around their 10% and 90% points. Its count includes its share of the bonds, so a formally empty shell has one too.", "Energies are from the Fermi level, and states are counted down to −12 eV, or −17 for W 5d. A shell may have gaps between its marks, so its centre is a mean and needn't be a level. Weight in a distant band can pull a mark far out, and the centre too.", "Densities of states are of both spins, and are converged to about 5%, except beside narrow peaks and in dips. Those at the Fermi level are averaged over about 0.1 eV, so beside a steep edge they take in its tail.", "The rest of the states lies in shells that aren't named, such as most elements' outer s, or in no orbital, as between the atoms. Most metals' empty p shells aren't projected on, so their neighbours' counts and shares take in part of that weight.", "These states are calculated without spin–orbit coupling, which would split Ir 5d, Pt 5d and W 5d."], "values": {"filled_shells": {"W 5d": {"electrons_per_atom": 4.8, "centre_eV": -4.11, "lower_mark_eV": -7.3, "upper_mark_eV": -1.2}, "Ir 5d": {"electrons_per_atom": 7.9, "centre_eV": -4.09, "lower_mark_eV": -7.0, "upper_mark_eV": -1.4}, "Pt 5d": {"electrons_per_atom": 8.8, "centre_eV": -4.77, "lower_mark_eV": -7.2, "upper_mark_eV": -1.8}}, "states_at_the_fermi_level_per_eV_per_atom": 0.62, "mean_states_per_eV_per_atom_in_ranges_from_the_fermi_level": {"−1.5 to 0 eV": 0.52, "−0.3 to 0 eV": 0.54, "0 to 0.3 eV": 0.94, "0 to 1.5 eV": 0.97}, "shares_at_the_fermi_level_percent": {"Ir 5d": 51, "W 5d": 24, "Pt 5d": 20, "the rest": 6}, "states_at_the_fermi_level_per_eV_per_atom_of_its_element": {"W 5d": 0.6, "Ir 5d": 0.63, "Pt 5d": 0.48}}, "structure": {"cell": {"a": 4.446, "b": 9.593, "c": 5.518}, "sites": [["W", "4b", 0.25, 0.1689, 0], ["Ir", "4b", 0.25, 0.1682, 0.4943], ["Ir", "4b", 0.25, 0.4202, 0.7504], ["Pt", "4b", 0.25, 0.4148, 0.254]], "relaxed_in": "r²SCAN", "starting_structure": "a calculated one from the Open Quantum Materials Database"}, "ground_state": {"method": "r²SCAN", "program": "our DFT code", "energy_above_hull_meV_per_atom": 80, "magnetic_order": "none"}, "notes_on_the_results": {"notes": ["Within 1.5 eV of the Fermi level the density of states, per eV and atom and averaged over about 0.1 eV, is highest (1.13) at +1.40 eV. Within 1.5 eV of the Fermi level it is lowest (0.45) at −0.75 eV."]}, "run_times": {"this_property": ["Our DFT code, r²SCAN single point with density of states (8 atoms, 8×8×8 k-mesh, 2,940-point k-mesh for the density of states): 42 s on 16 vCPUs (AMD EPYC)."]}}